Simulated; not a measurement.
{"series": "the band offsets of SiO₂ on Si(001) (model 3) and of stacks of the same bonding, by the stack's biaxial strain", "what_changes": "the stack's biaxial strain", "about": "These values are gathered from the members' own records, and the series may have further members that aren't given here. A pair of members is compared in the methods that have both. The methods disagree on it if two put it in opposite orders, each by more than any stated margin, and it's otherwise too close to tell if one is within that margin. Signs are counted likewise. A percentage is null where the mean size is within the margin. Agreement between methods doesn't show that they're right.", "quantities": [{"quantity": "the barrier for holes at interface 1, in eV", "methods_and_checks": ["Plane-wave PAW DFT, with waves that fade out about a cutoff of 510 eV and end at 561, the one k-point (¼, ¼, ¼) and 0.01 eV of Gaussian smearing. The meta-GGA r²SCAN and the screened hybrid HSE06 each relaxed all the atoms, at a fixed lattice. A layer's band edges are calculated apart, in the same functional on a k-mesh, and lined up by the potential at its inner atoms. They are the bulk material's, and lack a thin layer's confinement, though a monolayer's are those of the lone sheet. A crystal's have r²SCAN's shift from spin–orbit coupling, which nothing else has, and a glass's lie in the tails of its bands. Against 36 measured valence offsets at insulators, HSE06 was 0.73 eV off on average (36% of their size), mostly too low. That missed our marks, but beat predicting no change between like cases. Against 21 measured barriers for electrons, counted from either edge of the channel, HSE06 was 0.62 eV off on average (19% of their size). That missed our marks, but beat predicting no change between like cases. Laboratories differ by over 1 eV on several of these pairs, and many samples have an interlayer that these stacks lack."], "members": [{"member": "-1.5% (from Si into amorphous SiO₂)", "HSE06": 3.54, "HISS": 4.04, "TASK": 3.38, "r²SCAN": 2.97}, {"member": "0% (from Si into amorphous SiO₂)", "note": "This stack's HSE06 barrier for holes from Si into amorphous SiO₂, as a mean over its interfaces, is 0.69 eV (15%) under the median of 4 laboratories' measurements.", "HSE06": 3.43, "HISS": 3.93, "TASK": 3.24, "r²SCAN": 2.85}, {"member": "+1.5% (from Si into amorphous SiO₂)", "HSE06": 3.52, "HISS": 4.03, "TASK": 3.34, "r²SCAN": 2.94}], "agreement": {"margin": 0.05, "HISS against HSE06": {"on_each_member's_sign": {"agree": 3, "disagree": 0}, "on_each_pair's_order": {"agree": 2, "disagree": 0, "too_close_to_tell": 1}, "mean_difference": 0.503, "mean_absolute_difference_as_percent_of_the_mean_size": 14.4, "mean_absolute_difference_in_changes_between_members_as_percent_of_their_mean_size": 9.1}, "TASK against HSE06": {"on_each_member's_sign": {"agree": 3, "disagree": 0}, "on_each_pair's_order": {"agree": 2, "disagree": 0, "too_close_to_tell": 1}, "mean_difference": -0.177, "mean_absolute_difference_as_percent_of_the_mean_size": 5.1, "mean_absolute_difference_in_changes_between_members_as_percent_of_their_mean_size": 27.3}, "r²SCAN against HSE06": {"on_each_member's_sign": {"agree": 3, "disagree": 0}, "on_each_pair's_order": {"agree": 2, "disagree": 0, "too_close_to_tell": 1}, "mean_difference": -0.577, "mean_absolute_difference_as_percent_of_the_mean_size": 16.5, "mean_absolute_difference_in_changes_between_members_as_percent_of_their_mean_size": 9.1}}}, {"quantity": "the barrier for electrons at interface 1, in eV", "methods_and_checks": ["Plane-wave PAW DFT, with waves that fade out about a cutoff of 510 eV and end at 561, the one k-point (¼, ¼, ¼) and 0.01 eV of Gaussian smearing. The meta-GGA r²SCAN and the screened hybrid HSE06 each relaxed all the atoms, at a fixed lattice. A layer's band edges are calculated apart, in the same functional on a k-mesh, and lined up by the potential at its inner atoms. They are the bulk material's, and lack a thin layer's confinement, though a monolayer's are those of the lone sheet. A crystal's have r²SCAN's shift from spin–orbit coupling, which nothing else has, and a glass's lie in the tails of its bands. Against 36 measured valence offsets at insulators, HSE06 was 0.73 eV off on average (36% of their size), mostly too low. That missed our marks, but beat predicting no change between like cases. Against 21 measured barriers for electrons, counted from either edge of the channel, HSE06 was 0.62 eV off on average (19% of their size). That missed our marks, but beat predicting no change between like cases. Laboratories differ by over 1 eV on several of these pairs, and many samples have an interlayer that these stacks lack."], "members": [{"member": "-1.5% (from Si into amorphous SiO₂)", "HSE06": 2.98, "HISS": 3.27, "TASK": 4.32, "r²SCAN": 2.82}, {"member": "0% (from Si into amorphous SiO₂)", "note": "This stack's HSE06 barrier for electrons from the valence edge of Si into amorphous SiO₂, as a mean over its interfaces, is 0.55 eV (13%) under the median of 2 laboratories' measurements.", "HSE06": 2.92, "HISS": 3.21, "TASK": 4.25, "r²SCAN": 2.76}, {"member": "+1.5% (from Si into amorphous SiO₂)", "HSE06": 3.08, "HISS": 3.37, "TASK": 4.43, "r²SCAN": 2.92}], "agreement": {"margin": 0.05, "HISS against HSE06": {"on_each_member's_sign": {"agree": 3, "disagree": 0}, "on_each_pair's_order": {"agree": 3, "disagree": 0}, "mean_difference": 0.29, "mean_absolute_difference_as_percent_of_the_mean_size": 9.7, "mean_absolute_difference_in_changes_between_members_as_percent_of_their_mean_size": 0.0}, "TASK against HSE06": {"on_each_member's_sign": {"agree": 3, "disagree": 0}, "on_each_pair's_order": {"agree": 3, "disagree": 0}, "mean_difference": 1.34, "mean_absolute_difference_as_percent_of_the_mean_size": 44.8, "mean_absolute_difference_in_changes_between_members_as_percent_of_their_mean_size": 12.5}, "r²SCAN against HSE06": {"on_each_member's_sign": {"agree": 3, "disagree": 0}, "on_each_pair's_order": {"agree": 3, "disagree": 0}, "mean_difference": -0.16, "mean_absolute_difference_as_percent_of_the_mean_size": 5.3, "mean_absolute_difference_in_changes_between_members_as_percent_of_their_mean_size": 0.0}}}, {"quantity": "the barrier for holes at interface 2, in eV", "methods_and_checks": ["Plane-wave PAW DFT, with waves that fade out about a cutoff of 510 eV and end at 561, the one k-point (¼, ¼, ¼) and 0.01 eV of Gaussian smearing. The meta-GGA r²SCAN and the screened hybrid HSE06 each relaxed all the atoms, at a fixed lattice. A layer's band edges are calculated apart, in the same functional on a k-mesh, and lined up by the potential at its inner atoms. They are the bulk material's, and lack a thin layer's confinement, though a monolayer's are those of the lone sheet. A crystal's have r²SCAN's shift from spin–orbit coupling, which nothing else has, and a glass's lie in the tails of its bands. Against 36 measured valence offsets at insulators, HSE06 was 0.73 eV off on average (36% of their size), mostly too low. That missed our marks, but beat predicting no change between like cases. Against 21 measured barriers for electrons, counted from either edge of the channel, HSE06 was 0.62 eV off on average (19% of their size). That missed our marks, but beat predicting no change between like cases. Laboratories differ by over 1 eV on several of these pairs, and many samples have an interlayer that these stacks lack."], "members": [{"member": "-1.5% (from Si into amorphous SiO₂)", "HSE06": 4.17, "HISS": 4.67, "TASK": 3.94, "r²SCAN": 3.58}, {"member": "0% (from Si into amorphous SiO₂)", "note": "This stack's HSE06 barrier for holes from Si into amorphous SiO₂, as a mean over its interfaces, is 0.69 eV (15%) under the median of 4 laboratories' measurements.", "HSE06": 4.15, "HISS": 4.64, "TASK": 3.91, "r²SCAN": 3.55}, {"member": "+1.5% (from Si into amorphous SiO₂)", "HSE06": 4.28, "HISS": 4.78, "TASK": 4.05, "r²SCAN": 3.68}], "agreement": {"margin": 0.05, "HISS against HSE06": {"on_each_member's_sign": {"agree": 3, "disagree": 0}, "on_each_pair's_order": {"agree": 2, "disagree": 0, "too_close_to_tell": 1}, "mean_difference": 0.497, "mean_absolute_difference_as_percent_of_the_mean_size": 11.8, "mean_absolute_difference_in_changes_between_members_as_percent_of_their_mean_size": 7.7}, "TASK against HSE06": {"on_each_member's_sign": {"agree": 3, "disagree": 0}, "on_each_pair's_order": {"agree": 2, "disagree": 0, "too_close_to_tell": 1}, "mean_difference": -0.233, "mean_absolute_difference_as_percent_of_the_mean_size": 5.6, "mean_absolute_difference_in_changes_between_members_as_percent_of_their_mean_size": 7.7}, "r²SCAN against HSE06": {"on_each_member's_sign": {"agree": 3, "disagree": 0}, "on_each_pair's_order": {"agree": 2, "disagree": 0, "too_close_to_tell": 1}, "mean_difference": -0.597, "mean_absolute_difference_as_percent_of_the_mean_size": 14.2, "mean_absolute_difference_in_changes_between_members_as_percent_of_their_mean_size": 7.7}}}, {"quantity": "the barrier for electrons at interface 2, in eV", "methods_and_checks": ["Plane-wave PAW DFT, with waves that fade out about a cutoff of 510 eV and end at 561, the one k-point (¼, ¼, ¼) and 0.01 eV of Gaussian smearing. The meta-GGA r²SCAN and the screened hybrid HSE06 each relaxed all the atoms, at a fixed lattice. A layer's band edges are calculated apart, in the same functional on a k-mesh, and lined up by the potential at its inner atoms. They are the bulk material's, and lack a thin layer's confinement, though a monolayer's are those of the lone sheet. A crystal's have r²SCAN's shift from spin–orbit coupling, which nothing else has, and a glass's lie in the tails of its bands. Against 36 measured valence offsets at insulators, HSE06 was 0.73 eV off on average (36% of their size), mostly too low. That missed our marks, but beat predicting no change between like cases. Against 21 measured barriers for electrons, counted from either edge of the channel, HSE06 was 0.62 eV off on average (19% of their size). That missed our marks, but beat predicting no change between like cases. Laboratories differ by over 1 eV on several of these pairs, and many samples have an interlayer that these stacks lack."], "members": [{"member": "-1.5% (from Si into amorphous SiO₂)", "HSE06": 2.35, "HISS": 2.65, "TASK": 3.75, "r²SCAN": 2.21}, {"member": "0% (from Si into amorphous SiO₂)", "note": "This stack's HSE06 barrier for electrons from the valence edge of Si into amorphous SiO₂, as a mean over its interfaces, is 0.55 eV (13%) under the median of 2 laboratories' measurements.", "HSE06": 2.2, "HISS": 2.49, "TASK": 3.59, "r²SCAN": 2.06}, {"member": "+1.5% (from Si into amorphous SiO₂)", "HSE06": 2.32, "HISS": 2.62, "TASK": 3.72, "r²SCAN": 2.18}], "agreement": {"margin": 0.05, "HISS against HSE06": {"on_each_member's_sign": {"agree": 3, "disagree": 0}, "on_each_pair's_order": {"agree": 2, "disagree": 0, "too_close_to_tell": 1}, "mean_difference": 0.297, "mean_absolute_difference_as_percent_of_the_mean_size": 13.0, "mean_absolute_difference_in_changes_between_members_as_percent_of_their_mean_size": 6.7}, "TASK against HSE06": {"on_each_member's_sign": {"agree": 3, "disagree": 0}, "on_each_pair's_order": {"agree": 2, "disagree": 0, "too_close_to_tell": 1}, "mean_difference": 1.4, "mean_absolute_difference_as_percent_of_the_mean_size": 61.0, "mean_absolute_difference_in_changes_between_members_as_percent_of_their_mean_size": 6.7}, "r²SCAN against HSE06": {"on_each_member's_sign": {"agree": 3, "disagree": 0}, "on_each_pair's_order": {"agree": 2, "disagree": 0, "too_close_to_tell": 1}, "mean_difference": -0.14, "mean_absolute_difference_as_percent_of_the_mean_size": 6.1, "mean_absolute_difference_in_changes_between_members_as_percent_of_their_mean_size": 0.0}}}]}